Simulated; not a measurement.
{"formula": "PbSnTe2", "space_group": "R-3m", "property": "refractive index and optical absorption", "method": {"name": "r²SCAN with spin–orbit coupling, by independent particles, with the shift that would give HSE06's gap without the coupling, and without excitons, local fields or phonons", "program": "dft"}, "notes": ["Optical spectrum by independent particles, in the DFT code with r²SCAN and spin–orbit coupling, on the structure that r²SCAN+rVV10 relaxed, without excitons, local fields or phonons. Each transition is smeared by 0.1 eV, which limits how well an onset is placed.", "The remaining notes are on the crystal's structure and ground state.", "Without spin–orbit coupling, the gap in r²SCAN+rVV10 of a compound of Pb, Bi or Po can be far wider than the real one, as it is in PbTe and Bi₂Te₃.", "With spin–orbit coupling a gap in r²SCAN+rVV10 is usually too narrow, so it needn't be nearer the real one than the gap without."], "caution": "Some of these results are doubtful; see the notes after them.", "structure": {"cell": {"a": 4.534, "c": 22.218}, "sites": [["Pb", "3a", 0, 0, 0], ["Sn", "3b", 0, 0, 0.5], ["Te", "6c", 0, 0, 0.2473]], "relaxed_in": "r²SCAN+rVV10", "starting_structure": "a calculated one from the Materials Project"}, "values": {"refractive_index_at_589_nm": null, "onset_of_direct_absorption_at_1_per_μm_eV": null}, "ground_state": {"method": "r²SCAN+rVV10", "program": "dft", "energy_above_hull_meV_per_atom": 5, "magnetic_order": "none"}, "notes_on_the_results": {"notes": ["Since the unshifted direct gap with the coupling is so narrow, none of the figures in these notes is given as a value.", "Every transition is moved up by 0.10 eV, which without the coupling would make the least direct gap 0.66 eV, as in HSE06. The coupling narrows r²SCAN's least direct gap by 0.53 eV, to 0.03 eV, which the shift makes 0.13 eV. It narrows r²SCAN's band gap by 0.52 eV, and the same change turns the 0.66 eV in HSE06 into 0.13 eV.", "Averaged over polarisations, absorption reaches 1 per μm (10⁴ cm⁻¹) at 0.13 eV, which is at the band gap of 0.13 eV, and 10 per μm at 0.14 eV. At 589 nm (2.10 eV) it is 122 per μm.", "Up to 7 eV, the mean ε₂ has peaks of 63 at 1.8 eV and 5.1 at 6.4 eV.", "With the ions held, the mean permittivity is 207.18 in the static limit, for a long-wave index of 14.39 and a birefringence of 2.809. At 589 nm the mean refractive index is 3.95 (3.92 across c and 4.02 along c), with a birefringence of 0.098. That photon's energy lies above the direct gap, so the index there is the real part of a complex one, and can change fast with the wavelength. The mean index doesn't rise from 656 nm to 486, where it is 5.73 and 2.59, so it has no Abbe number.", "Sunlight (AM1.5G) offers 69.0 mA/cm² above the band gap of 0.13 eV, of which a film 500 nm thick on a mirror, with no reflection at its front, absorbs 68.9. With only the radiative loss of a perfect absorber with that gap, the film's efficiency would be 0.4%.", "Without the coupling, by the same functional and shift, absorption would reach 1 per μm at 0.85 eV, which is 0.19 eV above its band gap of 0.66 eV; at 589 nm the absorption would be 135 per μm and the index 4.83; the film's efficiency would be 19.1%.", "The shift exceeds the unshifted direct gap with the coupling, so the strength of the absorption near the edge is uncertain. With the coupling the unshifted direct gap is under 0.15 eV. In this sum one k-point at so narrow a gap stands for its whole cell of the mesh, or is missed, so the absorption near the edge and the permittivity can be out several times over."], "on_the_method": {"known_error": "Our tests don't cover a spectrum that fails its checks."}}, "run_times": {"this_property": ["r²SCAN single point, 2 runs (4 atoms): 4 s (64 k-points) and 7 s (256 k-points) on 4 vCPUs.", "r²SCAN single point with band energies, 2 runs (4 atoms, 196 k-points): 6 s (bands at 16 k-points) and 7 s (bands at 98 k-points) on 4 vCPUs.", "HSE06 single point with band energies (4 atoms, 108 k-points, bands at 1 k-point): 16 s on 16 vCPUs (AMD EPYC).", "r²SCAN+SOC single point with band energies (4 atoms, 108 k-points, with a search for the band edges over many further k-points): 6 s on 16 vCPUs (AMD EPYC).", "r²SCAN+SOC ground state and band symmetries (4 atoms, 6×6×6 k-mesh): 11 s on 16 vCPUs (AMD EPYC).", "r²SCAN+SOC single point with independent-particle optics (4 atoms, 256 k-points, 16,384-point k-mesh for the optics, 48 empty bands): 18 min on 16 vCPUs (AMD EPYC).", "r²SCAN single point with independent-particle optics (4 atoms, 256 k-points, 16,384-point k-mesh for the optics, 24 empty bands): 54 s on 16 vCPUs (AMD EPYC).", "r²SCAN single point with independent-particle optics (4 atoms, 256 k-points, 24 empty bands): 10 min on 4 vCPUs (AMD EPYC).", "Together these used 6.0 vCPU-hours."]}}